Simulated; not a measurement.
{"formula": "Ho3AuO6", "space_group": "P-1", "property": "Bader charges", "method": {"name": "r²SCAN, with Bader's analysis of the density", "program": "our DFT code", "known_error": "In our tests on ten compounds of lanthanides with 4f in the core, our DFT code's charge on the lanthanide was 0.03 to 0.08 e higher than VASP's, and no other element's differed by more."}, "notes": ["Sites are numbered by element in the order of the structure's list, and are given only where an element's atoms differ by 0.05 e or more.", "A Bader charge is not an oxidation state: in a salt it's usually smaller, and in an alloy it also counts how the atoms share the space.", "Our own script averages the atoms' charges, and gives any maximum of the density on a bond between two like atoms of a non-metal or metalloid to those atoms.", "The values leave out spin–orbit coupling.", "The remaining notes are on the crystal's structure and ground state.", "Ho is calculated as trivalent, with its 4f electrons held in the core, so their moment and levels are left out. Its PAW file is pslibrary's, regenerated with an added f projector that was set by agreement with VASP.", "The gap in r²SCAN is usually too narrow, but the 4f levels that are left out, above all Pr's and Tb's, can really lie inside a wide gap, and make the real one narrower still.", "The ground state's values with spin–orbit coupling are our DFT code's without it, plus the changes that VASP finds in r²SCAN, since our DFT code can't add it with our PAW files that hold 4f electrons in the core."], "structure": {"cell": {"a": 3.548, "b": 5.501, "c": 6.977, "alpha": 89.87, "beta": 77.18, "gamma": 88.74}, "sites": [["Ho", "1a", 0, 0, 0], ["Ho", "2i", 0.3884, 0.5313, 0.2638], ["Au", "1b", 0, 0, 0.5], ["O", "2i", 0.1289, 0.2017, 0.7128], ["O", "2i", 0.165, 0.6842, 0.6069], ["O", "2i", 0.4776, 0.2562, 0.0288]], "relaxed_in": "r²SCAN", "starting_structure": "a calculated one, made by putting other elements into a structure from the Materials Project or the Crystallography Open Database and relaxing it with the learned potential PET-OMat"}, "values": {"mean_charges_e": {"Ho": 2.2, "Au": 1.12, "O": -1.29}, "charges_of_unlike_sites_e": {"O1": -1.21, "O2": -1.22, "O3": -1.43}, "mean_basin_volumes_Å3": {"Ho": 12.9, "Au": 17.2, "O": 12.8}}, "ground_state": {"method": "r²SCAN", "program": "our DFT code", "energy_above_hull_meV_per_atom": 0, "magnetic_order_without_4f_moments": "none"}, "run_times": {"this_property": ["Our DFT code, r²SCAN single point with Bader charges (10 atoms, 330 k-points): 17 s on 16 vCPUs (Intel Xeon)."]}}